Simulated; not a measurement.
{"formula": "Mn2O3Br", "space_group": "Pnma", "property": "band gap and magnetic moments under pressure", "method": {"name": "r²SCAN+U (U = 1.7 eV on Mn), from cells of slightly less and more volume with the shape and atoms relaxed, at 0 K", "program": "dft", "known_error": "In our tests of r²SCAN on nine mostly stiff crystals without moments, the gap's dE/d ln V was on average 1.0 eV from the measured one and its dE/dP 7 meV per GPa, though a soft crystal's error per GPa can be many times that, and those tests say nothing of a magnet's slopes."}, "notes": ["The remaining notes are on the crystal's structure and ground state.", "In our tests on oxides, the gap in r²SCAN with a U missed measured ones by 0.5 eV on average, and was about as often too wide as too narrow.", "r²SCAN+U can choose the wrong magnetic order, or give one to a crystal that really has none."], "caution": "Some of these results are doubtful; see the notes after them.", "values": {"gap_slope_with_pressure_meV_per_GPa": -12.1, "gap_slope_with_log_volume_eV": 1.15, "least_direct_gap_slope_with_log_volume_eV": 0.98, "log_moment_slope_with_log_volume": 0.36, "hydrostatic_bulk_modulus_GPa": 94.6}, "structure": {"cell": {"a": 5.851, "b": 6.703, "c": 8.382}, "sites": [["Mn", "4a", 0, 0, 0], ["Mn", "4c", 0.1761, 0.25, 0.2492], ["O", "4c", 0.1704, 0.25, 0.0245], ["O", "8d", 0.0667, 0.5652, 0.7776], ["Br", "4c", 0.1457, 0.25, 0.5443]], "relaxed_in": "r²SCAN+U (U = 1.7 eV on Mn)", "starting_structure": "a calculated one from the Materials Project"}, "ground_state": {"method": "r²SCAN+U", "program": "dft", "energy_above_hull_meV_per_atom": 155, "band_gap_eV": 0.71, "magnetic_order": "antiferromagnetic"}, "notes_on_the_results": {"notes": ["With 2% less and more volume (steps of 0.02 in ln V), and the shape and atoms relaxed, in the same magnetic order, the pressure changes by +1.99 and −1.80 GPa, which is a bulk modulus of 94.6 GPa. Each 1% of volume changes a by 0.29%, b by 0.35% and c by 0.36%.", "The r²SCAN+U gap changes by −24 meV when squeezed and by +22 meV when stretched, so dE/d ln V is 1.15 eV and dE/dP is −12.1 meV per GPa.", "The least direct gap changes by −21 meV when squeezed and by +18 meV when stretched, so its dE/d ln V is 0.98 eV and its dE/dP is −10.4 meV per GPa.", "The integral of the spin density's size, which is 1.26 μB per atom, changes by −0.72% when squeezed and by +0.73% when stretched, so d ln m/d ln V is 0.36.", "A slope of under 1 eV in the volume is within the method's error, so even its sign is unsure."]}, "run_times": {"this_property": ["r²SCAN+U relaxation in a fixed cell, 6 runs (24 atoms, 120 k-points, spin-polarised): from 28 s (1 step) to 85 s (7 steps) on 16 vCPUs (AMD EPYC), summing to 5.8 min.", "r²SCAN+U single point with band energies, 3 runs (24 atoms, 120 k-points, bands at 61 k-points, spin-polarised): 26 to 31 s each on 16 vCPUs (AMD EPYC), summing to 84 s.", "Together these used 1.9 vCPU-hours."]}}